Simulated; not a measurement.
{"formula": "C11H9Cl2NO2", "space_group": "P-1", "property": "Bader charges", "method": {"name": "r²SCAN+rVV10, with Bader's analysis of the density", "program": "our DFT code", "known_error": "In our tests on over 100 crystals, our DFT code's and VASP's mean charges of an element differed by 0.01 e in the median, and by about 0.3 e at most, in perchlorates, where our DFT code's match a calculation with all the electrons."}, "notes": ["Sites are numbered by element in the order of the structure's list, and are given only where an element's atoms differ by 0.05 e or more.", "A Bader charge is not an oxidation state: in a salt it's usually smaller, and in an alloy it also counts how the atoms share the space.", "Our own script averages the atoms' charges, and gives any maximum of the density on a bond between two like atoms of a non-metal or metalloid to those atoms.", "The remaining notes are on the crystal's structure and ground state.", "In a crystal of molecules, the gap in r²SCAN+rVV10 was typically 35 to 45% narrower than by G₀W₀ in our tests."], "values": {"mean_charges_e": {"C": 0.21, "H": 0.09, "O": -1.01, "N": -0.63, "Cl": -0.24}, "charges_of_unlike_sites_e": {"C1": 0.04, "C2": 0.05, "C3": -0.07, "C4": -0.04, "C5": 0.0, "C6": -0.06, "C7": 0.06, "C8": 0.67, "C9": 0.04, "C10": 0.04, "C11": 1.57, "H1": 0.06, "H2": 0.11, "H3": 0.12, "H4": 0.07, "H5": 0.09, "H6": 0.11, "H7": 0.07, "H8": 0.1, "H9": 0.11, "O1": -1.23, "O2": -0.79}, "mean_basin_volumes_Å3": {"C": 9.6, "H": 6.2, "O": 15.1, "N": 14.1, "Cl": 29.6}}, "structure": {"cell": {"a": 6.4, "b": 7.38, "c": 11.879, "alpha": 95.75, "beta": 100.51, "gamma": 102.67}, "sites": [["C", "2i", 0.0183, 0.3638, 0.3118], ["C", "2i", 0.0267, 0.7234, 0.5927], ["C", "2i", 0.108, 0.2568, 0.9438], ["C", "2i", 0.1412, 0.0675, 0.9134], ["C", "2i", 0.1559, 0.6576, 0.7832], ["C", "2i", 0.2158, 0.2186, 0.8422], ["C", "2i", 0.2342, 0.8291, 0.5916], ["C", "2i", 0.2376, 0.4692, 0.3096], ["C", "2i", 0.3639, 0.7616, 0.7841], ["C", "2i", 0.4, 0.8475, 0.6882], ["C", "2i", 0.4521, 0.2992, 0.8625], ["H", "2i", 0.0005, 0.9564, 0.8707], ["H", "2i", 0.0551, 0.7204, 0.0788], ["H", "2i", 0.1253, 0.5934, 0.8585], ["H", "2i", 0.1227, 0.2134, 0.7557], ["H", "2i", 0.2146, 0.3477, 0.019], ["H", "2i", 0.2647, 0.897, 0.5176], ["H", "2i", 0.2699, 0.023, 0.968], ["H", "2i", 0.3695, 0.4841, 0.3847], ["H", "2i", 0.4941, 0.7778, 0.8594], ["O", "2i", 0.4152, 0.6937, 0.0499], ["O", "2i", 0.4961, 0.6296, 0.2345], ["N", "2i", 0.2727, 0.5395, 0.2185], ["Cl", "2i", 0.1766, 0.2973, 0.53], ["Cl", "2i", 0.3418, 0.015, 0.31]], "relaxed_in": "r²SCAN+rVV10", "starting_structure": "a measured one from the Crystallography Open Database"}, "ground_state": {"method": "r²SCAN+rVV10", "program": "our DFT code", "energy_above_hull_meV_per_atom": 382, "magnetic_order": "none"}, "run_times": {"this_property": ["Our DFT code, r²SCAN+rVV10 single point with Bader charges (50 atoms, 84 k-points): 36 s on 16 vCPUs (AMD EPYC)."]}}